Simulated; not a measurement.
{"formula": "CdAlSbS", "space_group": "R3m", "property": "point defect", "of": {"defect": "S vacancy"}, "method": {"name": "r²SCAN+rVV10 supercell at one k-point, searched from several starting structures in PBEsol, corrected for its size, and set against HSE06's band edges", "program": "VASP 6.6.1, with our DFT code for the band edges and the permittivity, and pydefect 0.10.1 for the correction", "known_error": "Seven anion vacancies' levels were 0.6 eV from measured ones on average; formation energies were 0.5 eV off for Schottky and Frenkel pairs, nearly all in halides, and a like calculation of neutral oxygen vacancies was 0.8 eV off."}, "notes": ["Charges from +2 to −2 were calculated, in a supercell of 48 atoms whose images lie 11.2 Å apart. There, at one mean-value k-point, away from Γ, VASP relaxed 13 defect structures with PBEsol, and then, with r²SCAN+rVV10, the best at each charge that the defect held. A relaxation stops, often at its first step in the second functional, once it is predicted to gain under 4 meV more in the first or 8 meV in the second, and that gain is counted. One that runs out of steps may have up to 50 meV left. The size correction (after Kumagai and Oba) uses a static permittivity of 10.4 to 10.7 by axis.", "The remaining notes are on the crystal's structure and ground state.", "Without spin–orbit coupling, a narrow gap in r²SCAN+rVV10 of a compound of Sb, Te, Hg or Tl can be too wide as well as too narrow.", "With spin–orbit coupling a gap in r²SCAN+rVV10 is usually too narrow, so it needn't be nearer the real one than the gap without."], "caution": "Some of these results are doubtful; see the notes after them.", "values": {"host_band_gap_eV": 1.05, "stable_charges": [0, -1], "transition_levels": [{"charges": "0/-1", "above_valence_band_eV": 1.01, "below_conduction_band_eV": 0.03}], "formation_energy_with_fermi_level_at_valence_band_top_eV": {"+2": 1.49, "+1": 1.78, "0": 1.48, "-1": 2.5, "-2": 3.63}, "formation_energy_with_fermi_level_in_mid_gap_eV": 1.48, "growth_for_these_energies": {"favours_the_defect": "most", "chemical_potentials_from_elements_at_0_K_eV": {"S": -1.89}, "in_equilibrium_with": ["the phases into which the crystal would decompose, in its place", "elemental Cd", "solid Al₂S₃ from the Materials Project", "solid AlSb from the Materials Project", "solid CdSb from the Materials Project"]}, "unpaired_electrons": {"0": 0, "-1": 1}}, "structure": {"cell": {"a": 4.267, "c": 20.548}, "sites": [["Cd", "3a", 0, 0, 0], ["Al", "3a", 0, 0, 0.4883], ["Sb", "3a", 0, 0, 0.8657], ["S", "3a", 0, 0, 0.3769]], "relaxed_in": "r²SCAN+rVV10", "starting_structure": "a calculated one, made by putting other elements into a structure from the Materials Project or the Crystallography Open Database and relaxing it with the learned potential PET-OMat"}, "ground_state": {"method": "r²SCAN+rVV10", "program": "our DFT code", "energy_above_hull_meV_per_atom": 36, "magnetic_order": "none"}, "notes_on_the_results": {"notes": ["Aligned by the mean electrostatic potential, HSE06's valence-band top lies 0.22 eV below r²SCAN+rVV10's, and its conduction-band bottom 0.21 eV above r²SCAN+rVV10's, whose gap is 0.62 eV with the supercell's settings. These values leave out spin–orbit coupling, which narrows the ground state's gap by 0.20 eV. Unless it is said below, a deep level stays put while those edges move, so its depth changes by that edge's shift.", "No positive state was found to be stable in the gap (though +2 misses by only 0.01 eV).", "At a charge of 0, its nearest Al (at first 2.29 Å away) moves about 0.4 Å inwards, and its 3 nearest Cd (at first 2.62 Å away) move by up to 0.4 Å outwards and 0.8 Å inwards. At a charge of −1, with one unpaired electron and 39% of the atoms' spin on two Cd, its nearest Al (at first 2.29 Å away) moves about 0.55 Å inwards, and its 3 nearest Cd (at first 2.62 Å away) move about 0.5 Å inwards.", "At a charge of +2 it or the atoms near it can rearrange, but the best such structure that was found misses being stable by 0.01 eV where it comes nearest: its nearest Al (at first 2.29 Å away) moves about 0.55 Å outwards, and its 3 nearest Cd (at first 2.62 Å away) move about 0.65 Å outwards.", "These energies put the crystal 36 meV per atom above its competing phases of other formulas, so it is taken as level with them, which narrows the chemical potentials' range or fixes them.", "At a charge of −2, where it isn't stable, the last carriers may be the band's own, which only so small a cell holds near the defect. The level (0/−1) lies inside r²SCAN's own conduction band, and would leave the gap if it moved with that edge to HSE06's. The level (0/−1) lies so near the conduction-band bottom that the charge −1 may not be stable."]}, "run_times": {"this_property": ["Our DFT code, r²SCAN single point, 2 runs (4 atoms): 5 s (108 k-points) and 8 s (392 k-points) on 4 vCPUs.", "Our DFT code, r²SCAN single point with band energies, 4 runs (4 atoms, 242 k-points): from 4 s (bands at 12 k-points) to 12 s (bands at 150 k-points) on 4 vCPUs, summing to 28 s.", "Our DFT code, HSE06 single point with band energies (4 atoms, 196 k-points, bands at 1 k-point): 20 s on 16 vCPUs (AMD EPYC 9R45).", "Our DFT code, r²SCAN single point with band energies (4 atoms, 196 k-points, bands at 4 k-points): 3 s on 4 vCPUs (Intel Xeon 6975P-C).", "Our DFT code, r²SCAN DFPT Γ-point phonons, permittivity and Born charges with their ground state (4 atoms, 392 k-points, further k-points of its own for the field's response): 3.9 min on 4 vCPUs (Intel Xeon Platinum 8259CL).", "pydefect, finite-size charge corrections, 14 runs: 2 to 3 s each on 4 vCPUs (AMD EPYC), summing to 31 s.", "Its runs, timed or not, include those on the perfect crystal, and any on an element, but not those behind its hull of competing phases."]}}